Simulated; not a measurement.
{"material": "amorphous Zr₈₀Mg₁₂Sr₈ oxynitride with 6% N", "nominal_atomic_percent": {"Mg": 4.37, "N": 3.82, "O": 59.79, "Sr": 2.91, "Zr": 29.12}, "how_its_cells_were_made": "The learned potential PET-MAD-S 1.6 cooled 6 melts of about 102 atoms (starting temperature 3700 to 4400 K) at 87 to 730 K/ps, with its pressure corrected to DFT's, to 45% of their starting temperature, and then to 300 K in a few ps. VASP, in r²SCAN+rVV10 without spin, then relaxed each glass's atoms and volume at 0 K. Springs kept the hot anions from pairing. So fast a quench leaves more disorder than a real glass has, and the composition may really crystallise or unmix.", "cell": "Number 6 of 6. One cell's values scatter about the glass's.", "atoms_in_the_cell": {"Mg": 4, "N": 4, "O": 61, "Sr": 3, "Zr": 30}, "structure": {"method": "A learned potential's quench, last relaxed in r²SCAN+rVV10 by our DFT code.", "cubic_cell_side_angstrom": 10.962, "positions_angstrom": {"Mg": [[2.13, 9.43, 0.27], [9.81, 3.97, 2.07], [0.86, 2.12, 6.76], [10.19, 6.76, 7.79]], "N": [[1.61, 5.75, 4.06], [6.8, 0.38, 0.77], [8.55, 5.09, 10.2], [8.87, 10.07, 3.75]], "O": [[6.44, 3.6, 9.57], [1.34, 8.79, 9.42], [9.12, 5.92, 4.75], [3.1, 5.25, 1.94], [4.09, 0.61, 2.46], [1.83, 9.91, 2.13], [7.57, 8.52, 5.83], [5.71, 5.9, 2.1], [7.95, 3.18, 7.17], [5.95, 2.92, 1.03], [0.74, 4.03, 6.05], [9.18, 10.08, 0.72], [10.68, 5.67, 1.58], [4.01, 2.49, 10.33], [1.18, 6.97, 7.42], [10.58, 2.3, 8.44], [5.74, 5.39, 7.88], [6.26, 10.31, 3.02], [3.43, 4.24, 5.13], [7.73, 10.95, 6.76], [4.03, 7.58, 9.82], [3.01, 10.38, 4.55], [9.6, 10.48, 8.47], [9.89, 1.85, 5.95], [8.03, 4.69, 2.02], [9.55, 7.97, 9.33], [8.06, 6.81, 7.64], [7.54, 3.88, 4.73], [2.91, 5.23, 8.27], [3.39, 10.66, 10.43], [6.53, 8.92, 8.67], [2.16, 1.19, 7.9], [2.27, 7.27, 0.55], [10.6, 0.9, 2.16], [10.91, 8.3, 0.85], [3.74, 9.32, 7.57], [0.73, 0.18, 10.69], [2.22, 2.67, 2.35], [6.04, 1.37, 4.78], [4.9, 3.24, 3.21], [10.4, 3.29, 3.8], [5.28, 8.73, 1.2], [1.9, 1.89, 4.97], [7.68, 7.7, 3.24], [10.08, 8.37, 6.48], [3.5, 7.67, 2.84], [9.84, 2.93, 0.43], [7.79, 7.48, 0.59], [0.3, 5.87, 9.79], [1.5, 3.22, 10.3], [5.68, 5.62, 4.85], [9.77, 4.85, 7.58], [3.35, 6.97, 5.59], [4.8, 2.93, 7.06], [5.39, 0.48, 8.73], [5.24, 9.3, 5.01], [0.05, 8.08, 3.55], [8.14, 1.55, 9.75], [4.7, 5.09, 10.82], [0.39, 10.79, 4.25], [8.18, 1.75, 2.68]], "Sr": [[4.12, 0.58, 6.53], [5.46, 7.48, 6.72], [1.6, 9.06, 6.11]], "Zr": [[7.3, 5.72, 3.57], [2.04, 6.89, 9.36], [9.55, 6.72, 0.07], [10.71, 9.77, 2.36], [3.84, 3.5, 1.31], [7.02, 10.26, 4.95], [2.19, 1.34, 9.83], [4.31, 9.57, 3.23], [1.49, 3.69, 4.04], [6.05, 1.44, 2.59], [5.55, 3.41, 5.22], [4.56, 4.08, 8.71], [3.87, 5.91, 3.88], [6.79, 4.76, 0.44], [9.27, 8.0, 4.69], [2.11, 5.57, 6.35], [4.66, 9.54, 9.23], [4.29, 6.94, 0.85], [2.09, 0.71, 3.28], [8.87, 1.17, 0.8], [7.71, 4.95, 8.29], [1.18, 6.8, 2.33], [8.27, 8.93, 7.75], [8.79, 1.4, 7.81], [10.64, 3.82, 9.75], [10.56, 9.65, 9.98], [9.74, 1.09, 4.03], [7.28, 9.21, 1.54], [6.08, 1.56, 10.2], [9.4, 4.01, 5.72]]}}, "density": {"method": "The volume that VASP's r²SCAN+rVV10 gave after the learned potential's quench.", "known_error": "It was 4% from the measured density (root mean square) in 45 oxide glasses and dense films.", "g_per_cm3": 5.2}, "thermal_conductivity": {"method": "Calculated by the harmonic theory of Allen and Feldman, in r²SCAN+rVV10 without spin, by our plane-wave PAW DFT code. That relaxed the cell's atoms again at its volume, to 0.003 eV/Å, and found its force constants by perturbation theory, at 500 eV and Γ. They were interpolated to 4×4×4 wavevectors, with the long-ranged forces of the Born charges. A mode's diffusivity sums its couplings to the others by the heat flux, and we gave that sum's delta function a Gaussian's standard deviation of 1.1 meV, which is four spacings of the lower half of the modes. The modes have Bose–Einstein statistics, and the structure is frozen at every temperature. Anharmonicity, the long free paths of sound waves, any electrons' heat and a film's interfaces are left out.", "known_error": "It usually reads low, and it failed its check on films. For about 55 bulk oxide glasses at room temperature, it gave a median 0.8 of the measured value, and 0.65 to 1.1 for eight in ten. About a quarter of those were measured as diffusivities, which we multiplied by our own heat capacities. For 19 oxide and nitride films the median was 0.8 too, but that range was 0.5 to 1.6, and it predicted the changes between one laboratory's films no better than assuming none. In–Zn and In–Ga–Zn oxides read 0.45 to 0.75, and no oxide of Hf or Zr could be checked. Other temperatures are nearly unchecked, and the cold values can be much lower still, as Si₃N₄'s was at 100 K.", "at_300_k_w_per_m_k": 0.952, "along_x_y_and_z_at_300_k_w_per_m_k": [0.922, 0.955, 0.98], "by_temperature_w_per_m_k": {"100 K": 0.464, "150 K": 0.657, "200 K": 0.794, "250 K": 0.887, "300 K": 0.952, "400 K": 1.03, "500 K": 1.07, "600 K": 1.1}}, "dielectric_response": {"method": "Perturbation theory in r²SCAN+rVV10 by our DFT code, on a shifted 2×2×2 mesh, with the ions' part from the harmonic modes at Γ. One soft mode can dominate that part in a cell.", "known_error": "These weren't themselves checked against measurements. In 356 oxide cells both constants were a median 2% above those of a method in VASP, whose static constant erred by about 25% against measured oxides. That one was 1.6 to 1.8 times too high for five of nine films with much La or Zr, and only 0.4 to 0.6 of the four highest measured constants, those of Nb₂O₅, SrTa₂O₆, LaLuO₃ and a bismuth borate.", "electronic_dielectric_constant": 4.6, "static_dielectric_constant": 22.1, "mean_born_charges_e": {"Mg": 2.17, "N": -3.2, "O": -2.52, "Sr": 2.71, "Zr": 4.99}}, "notes_on_the_results": {"remarks": ["1 of the 6 melts showed Bragg peaks at first, and ended amorphous only when cooled again, faster."]}, "run_times": ["r²SCAN+rVV10 relaxation, perturbation theory with a field and Allen–Feldman sums in our DFT code (102 atoms): 729 s on 16 vCPUs (AMD EPYC)."]}